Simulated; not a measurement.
{"formula": "AgTaF6", "space_group": "P-31c", "property": "Seebeck coefficient against doping and temperature", "of": {"carriers": "electrons"}, "method": {"name": "Boltzmann equation at a constant relaxation time, on HSE06's bands with spin–orbit coupling, as our own script fitted them to its levels and r²SCAN's", "program": "The DFT code and BoltzTraP2 26.3.1", "known_error": "In our only tests with gaps over 1 eV in r²SCAN, on three oxides and TiCoSb, whose gaps reach 2.2 eV, it fell short of all 14 measured coefficients, typically by a third. Our checks add no k-points between the lines that a note describes, so a value can occasionally be off by several times what they show, above all where many bands cross near an edge, as in a supercell."}, "notes": ["Each mass is that of one parabolic band with as many electrons and the same conductivity or Seebeck coefficient.", "The values without an axis are for grains of all orientations side by side.", "While one sign of carrier conducts, the coefficient depends on how the relaxation time changes with energy, and not on its length. The second set of values has scattering in proportion to the density of states, which in doped crystals missed measurements by more, nearly always falling short, and sometimes had the wrong sign.", "Doping only moves the Fermi level in the static crystal's bands, which is crude at 10²¹ per cm³. Phonon drag and polarons are left out, and whether the crystal can be so doped or so heated isn't calculated.", "The remaining notes are on the crystal's structure and ground state.", "r²SCAN puts Cu's and Ag's filled d levels too high, so such a compound's gap is typically 1 to 2 eV too narrow, and can close.", "With spin–orbit coupling a gap in r²SCAN is usually too narrow, so it needn't be nearer the real one than the gap without."], "caution": "Some of these results are doubtful; see the notes after them.", "values": {"net_doping_per_cm3": [1e+18, 1e+19, 1e+20, 1e+21], "seebeck_coefficient_microvolt_per_K": {"300 K": [-740, -542, -344, -150], "600 K": [-802, -604, -406, -207], "900 K": [-833, -635, -436, -237]}, "seebeck_coefficient_with_scattering_by_density_of_states_microvolt_per_K": {"300 K": [-698, -500, -303, -119], "600 K": [-775, -576, -378, -181], "900 K": [-816, -618, -419, -221]}, "seebeck_coefficient_by_axis_microvolt_per_K": {"a": {"300 K": [-747, -549, -351, -160], "600 K": [-809, -611, -413, -214], "900 K": [-838, -640, -442, -242]}, "c": {"300 K": [-731, -532, -334, -136], "600 K": [-791, -593, -394, -195], "900 K": [-824, -625, -427, -227]}}, "conductivity_over_relaxation_time_1e18_per_ohm_m_s": {"300 K": [0.0036, 0.036, 0.36, 3.0], "600 K": [0.0018, 0.018, 0.18, 1.6], "900 K": [0.0011, 0.011, 0.11, 1.0]}, "conductivity_over_relaxation_time_by_axis_1e18_per_ohm_m_s": {"a": {"300 K": [0.0032, 0.032, 0.31, 2.7], "600 K": [0.0017, 0.017, 0.17, 1.5], "900 K": [0.0011, 0.011, 0.11, 1.0]}, "c": {"300 K": [0.0045, 0.045, 0.44, 3.6], "600 K": [0.0021, 0.021, 0.21, 1.8], "900 K": [0.0012, 0.012, 0.12, 1.1]}}, "fermi_level_above_the_conduction_band_bottom_eV": {"300 K": [-0.17, -0.11, -0.05, 0.02], "600 K": [-0.4, -0.29, -0.17, -0.04], "900 K": [-0.66, -0.48, -0.3, -0.12]}, "conductivity_mass_in_electron_masses": {"300 K": [7.7, 7.7, 7.9, 9.4], "600 K": [15, 15, 15, 17], "900 K": [25, 25, 25, 27]}, "seebeck_mass_in_electron_masses": {"300 K": [6.8, 6.8, 6.7, 6.1], "600 K": [5.5, 5.5, 5.4, 5.1], "900 K": [4.6, 4.6, 4.6, 4.4]}, "highest_power_factor_over_relaxation_time_1e10_W_per_m_K2_s": {"300 K": 7.2, "600 K": 7.1, "900 K": 5.8}, "doping_at_that_power_factor_per_cm3": {"300 K": 6e+20, "600 K": 1e+21, "900 K": 1e+21}, "seebeck_coefficient_at_that_power_factor_microvolt_per_K": {"300 K": -188, "600 K": -207, "900 K": -237}, "gap_of_these_bands_eV": 5.25}, "structure": {"cell": {"a": 5.284, "c": 10.812}, "sites": [["Ag", "2c", "1/3", "2/3", 0.25], ["Ta", "2b", 0, 0, 0], ["F", "12i", 0.0047, 0.2957, 0.103]], "relaxed_in": "r²SCAN", "starting_structure": "a calculated one from the Alexandria database"}, "ground_state": {"method": "r²SCAN", "program": "dft", "energy_above_hull_meV_per_atom": 6, "magnetic_order": "none"}, "notes_on_the_results": {"notes": ["The electrons are so heavy that they may hop rather than move in bands, which the calculation assumes.", "The bands are r²SCAN's, corrected by a fit to HSE06's own levels at 37 k-points. Near the edges the fit misses a point that is left out of it by about 1 meV, on average.", "The bands have a gap of 5.25 eV.", "Within 0.3 eV of their bottom, the conduction bands have minima at M (3 valleys), at Γ (one valley, 0.08 eV higher), at L (3 valleys, 0.09 eV higher), at a point near k = (0.33, 0.33, 0.25) (2 valleys, 0.16 eV higher) and further off at other points. Here k is in the reciprocal axes of the conventional cell. Valleys with a barrier of under 15 meV between them count as one. Where two bands cross, the interpolation can make the crossing look like a valley.", "The sums count the calculated bands' states within 1.2 eV of the band edges, with BoltzTraP2's limit on the Fermi function's argument (fd._FD_XMAX) set to 60. For the second set, our script finds the mean squared velocity at each energy in bins of 0.005 meV, on up to eight randomly shifted k-meshes.", "BoltzTraP2 interpolated the bands from 109 k-points that symmetry leaves distinct, and misses further points near the edges by about 1 meV. The crystal's lattice planes lie up to 10.8 Å apart, so each k-point near a band edge was put on a line of 16 across the zone, at right angles to those planes. As a check, the sums were repeated with lines of half as many, and with a Fourier series that is smoother from one line to the next, each time with other random shifts. That changes the given tables of Seebeck coefficients and conductivities by 4% or less, with a coefficient's size taken as at least 86 μV/K and at most 500.", "The highest power factor is sought among the dopings of 10¹⁷ to 10²¹ per cm³ that give the coefficient the carriers' own sign, and leave the Fermi level within 0.5 eV of the gap. At 600 and 900 K it is still rising at one of those limits.", "The remaining notes are on the crystal's structure and ground state.", "The crystal lies 6 meV per atom above another structure of this formula, a measured one (COD 1509333) in space group P4_2/mcm."]}, "run_times": {"this_property": ["r²SCAN+SOC single point with band energies, 4 runs (16 atoms, 48 k-points): from 7 s (bands at 8 k-points) to 14 s (bands at 28 k-points) on 16 vCPUs (AMD EPYC), summing to 39 s.", "Gaussian-process model of a hybrid's correction to the bands, 3 runs: 1 s each on 4 vCPUs, summing to 3 s.", "HSE06+SOC single point with band energies, 4 runs (16 atoms, 32 k-points, light settings): from 62 s (bands at 6 k-points) to 1.9 min (bands at 9 k-points) on 32 vCPUs, summing to 5.5 min.", "r²SCAN+SOC single point with band energies (16 atoms, 48 k-points, bands at 81 k-points): 74 s on 16 vCPUs (Intel Xeon).", "BoltzTraP2, band interpolation and Boltzmann transport, 3 runs (16 atoms, 18 bands): from 36 s (57 irreducible k-points) to 43 s (109 irreducible k-points) on 4 vCPUs (Intel Xeon), summing to 2.0 min.", "BoltzTraP2, band interpolation and search for valleys (16 atoms, 18 bands, 34 irreducible k-points): 3 s on 4 vCPUs (Intel Xeon).", "Together these used 3.6 vCPU-hours."]}}